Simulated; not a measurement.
{"formula": "Ti2Pd2AlSb", "space_group": "I-42d", "property": "point defect", "of": {"defect": "Ge on Sb's site"}, "method": {"name": "HSE06 supercell at one k-point, with the atoms held where r²SCAN left them after a search in PBEsol, and corrected for its size", "program": "VASP 6.6.1, with our DFT code for the band gap and the permittivities, and pydefect 0.10.1 for the correction"}, "notes": ["Charges from +1 to −1 were calculated, in a supercell of 60 atoms whose images lie 11.4 Å apart. There, at one mean-value k-point, away from Γ, VASP relaxed eight defect structures with PBEsol, and then, with r²SCAN, the best at each charge that the defect held. A relaxation stops, often at its first step in the second functional, once it is predicted to gain under 4 meV more in the first or 8 meV in the second, and that gain is counted. One that runs out of steps may have up to 50 meV left. The size correction (after Kumagai and Oba) uses a static permittivity of 27 to 28 by axis.", "This method can miss carriers that trap themselves on low-spin Co in its oxides, so it may miss one on Pd here, and a shallow level may in truth be deep.", "Only the nearest neighbours are listed, so longer bonds may be left out.", "A shallow level's depth isn't the hybrid's own, since the model takes its mass and permittivity from the study in r²SCAN.", "The remaining notes are on the crystal's structure and ground state.", "In an intermetallic compound, boride, carbide or silicide of a transition metal, the gap in r²SCAN can be too wide as well as too narrow."], "caution": "Some of these results are doubtful; see the notes after them.", "values": {"host_band_gap_eV": 0.86, "stable_charges": [0, -1], "transition_levels": [{"charges": "0/-1", "above_valence_band_eV": 0.09, "below_conduction_band_eV": 0.78, "kind": "shallow acceptor"}]}, "structure": {"cell": {"a": 6.075, "c": 12.145}, "sites": [["Ti", "8c", 0, 0, 0.2448], ["Pd", "8d", 0.2383, 0.25, 0.125], ["Al", "4a", 0, 0, 0], ["Sb", "4b", 0, 0, 0.5]], "relaxed_in": "r²SCAN", "starting_structure": "a calculated one from the Open Quantum Materials Database"}, "ground_state": {"method": "r²SCAN", "program": "our DFT code", "energy_above_hull_meV_per_atom": 59, "magnetic_order": "none"}, "notes_on_the_results": {"notes": ["VASP then ran HSE06 on two of the defect's structures and on the perfect cell, with the atoms held. Those are the states that were stable in r²SCAN or might become so, and the hybrid hasn't tested any other charge. The valence-band top is the perfect cell's highest level, moved by r²SCAN's step from its k-point to the true top, and the gap of 0.9 eV is HSE06's by our DFT code. These values leave out spin–orbit coupling, which narrows the ground state's gap by 0.03 eV.", "As the Fermi level rises through the gap, the defect's charge goes from 0 to −1. (0/−1) is shallow: no deeper state of its hole was found, and a hydrogen-like model with a calculated band mass of 4.8 free-electron masses binds it by roughly 0.086 eV. No positive state was found to be stable in the gap.", "Counting from the valence-band top, the study from r²SCAN's energies, in the same gap, has (0/−1) shallow, about 0.086 eV from the valence-band top by a hydrogen-like model.", "At a charge of −1, it has 4 Pd at 2.61 Å and 6 Ti at 2.98 to 3.05 Å, where Sb had 4 Pd at 2.67 Å and 6 Ti at 3.04 to 3.10 Å.", "In HSE06 some of the charge is in a band at a charge of 0, so that state is left out.", "These further numbers aren't settled. A state at a charge of 0 isn't counted, since some of the charge is in a band. If it is counted, then by HSE06's own states, at 0 and −1, (0/−1) lies 0.15 eV above the valence-band top. The energy of so spread a hole depends on the cell. At its one k-point, the perfect crystal's highest filled level lies 0.08 eV below the valence-band top, and the hole gains up to 0.12 eV by exchange with itself."], "on_the_method": {"known_error": "Only two deep acceptors' levels were checked, which were 0.06 and 0.13 eV deeper than measured."}}, "run_times": {"this_property": ["Our DFT code, r²SCAN single point (12 atoms, 75 k-points): 6 s on 4 vCPUs (AMD EPYC).", "Our DFT code, HSE06 single point with band energies (12 atoms, 75 k-points, bands at 2 k-points): 3.9 min on 16 vCPUs (Intel Xeon).", "Our DFT code, r²SCAN single point with band energies (12 atoms, 75 k-points, bands at 4 k-points): 15 s on 4 vCPUs (Intel Xeon).", "Our DFT code, r²SCAN DFPT Γ-point phonons, permittivity and Born charges with their ground state (12 atoms, 200 k-points, further k-points of its own for the field's response): 2.5 min on 16 vCPUs (Intel Xeon).", "pydefect, finite-size charge corrections, 8 runs: 1 to 2 s each on 4 vCPUs (AMD EPYC), summing to 15 s.", "Its runs, timed or not, include those on the perfect crystal, and the semilocal search for the defect's structures."]}}